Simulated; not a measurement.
{"title": "Selective deposition: binding and first reactions of Hf(MeCp)₂Me(OMe) [methoxo(methyl)bis(methylcyclopentadienyl)hafnium] on AlN(0001), with NH₂ on three in four of the top Al atoms and NH₃ on the rest", "notation": "A star marks what is bound to the surface. MeCp is methylcyclopentadienyl, Me is methyl and OMe is methoxo.", "series": [{"series": "Selective deposition: Hf(MeCp)₂Me(OMe) [methoxo(methyl)bis(methylcyclopentadienyl)hafnium] on each surface", "what_changes": "the surface"}, {"series": "Selective deposition: each precursor on AlN(0001), with NH₂ on three in four of the top Al atoms and NH₃ on the rest", "what_changes": "the precursor"}], "method": {"slab": "The slab was cut from the bulk crystal, with 4 bilayers, and H on three in four of the back's N atoms, which fills its bands. The lowest 2 bilayers and those H are held. The best arrangements from annealing with the learned potential PET-MAD-S were at most 0.01 eV lower in DFT. For this record DFT relaxed all but the 57 held atoms of the slab's 144 (Al₄₈N₆₀H₃₆), in a periodic cell of 10.75 by 10.75 Å at 120° (1.00 nm²) that is 35 Å high.", "dft": "Plane-wave PAW DFT, with a cutoff of 540 eV (around which the plane waves fade out), the Γ point alone, Gaussian smearing of 0.01 eV and a dipole correction. Each gas is one molecule in a box, at the same cutoff. Structures were converged on r²SCAN+rVV10's own forces, to 0.03 eV/Å unless a doubt says otherwise, by our optimiser, in which a learned potential only chooses the next point. Each energy is then a single point with a search for lower electronic states, magnetic ones included. The values in HSE06-D3(BJ), optB88-vdW, rev-vdW-DF2 and ωB97M-V are such single points on r²SCAN+rVV10's structures, and not those methods' own minima or saddles. ωB97M-V was run only where r²SCAN+rVV10 gives the slab a gap of over 1.2 eV in all the states concerned.", "search_for_poses": "Poses of the whole molecule were proposed by the learned potential PET-MAD-S 1.6.0 and another learned potential, from 240 starts and by brief heating. DFT relaxed 7 of the lowest. The bound state is the lowest that stayed whole, of those and of the reactions' own starts, and a lower one may exist.", "search_for_reactions": "The sorts of reaction were chosen by rule, from the molecule's groups and the face's sites. Each was searched with the potential PET-MAD (PET-MAD-S 1.6, learned from r²SCAN without spin), with D3(BJ) added, from many docked starts at a few sites of each kind and from the lowest poses, by climbing from half-made bonds and by driving them. A second search with a learned potential proposed further paths. DFT followed the likeliest paths of the likeliest sorts, going by their tops and by how firmly their products are held. A product is its own path's, and a lower one may lie at another site. A saddle has a negative curvature in DFT, and was followed down on both sides. No barrier was searched for between the gas, the bound state and a path's own start. A lower path, or another reaction altogether, may exist.", "warnings": "The optimiser's points go through the program's interface for dynamics, which can warn of a trajectory's energy whenever the search jumps to an unrelated structure. A real change of electronic state at a given structure shows against its single point, and is then listed as a doubt.", "states": "All of these are r²SCAN+rVV10's, unless a key names another method. An atom's number is its place in the cell, and a bonded neighbour is any atom within about 1.3 times the sum of the covalent radii, which at a saddle can be a mere contact. Energies count from the surface before the step, with any arriving gas far away. An imaginary wavenumber is from DFT's curvature along a direction that the optimiser's model gave, so its size is a lower limit. A slab's gap and edges are those of the whole thin slab at its k-points, surface states and underside included, so they aren't the material's own. Where a molecule has no bound empty level, its LUMO is a state of its box. The dipole is the whole cell's, and is positive where its positive end is on top. Lists of vibrations hold the other atoms still, and so can give a smaller imaginary one. Positions are those of the molecule and the atoms that hold it, with the vacuum along +z."}, "known_errors": ["This method's transition states missed our check against measurements: r²SCAN+rVV10 put 18 of 19, mostly of small molecules on silicon and metals, lower against the gas than experiments do, and was off by 0.38 eV on average (76% of their mean size, or 3.7 decades in a rate at 250 °C), and rev-vdW-DF2 by 0.30 eV (59%). A second check judged r²SCAN+rVV10's mean errors by pass marks that we fixed beforehand. Its measurements are mostly of small molecules, and its desorptions mostly of weakly bound ones, near 200 K. The 55 free-energy barriers to desorption from metals were 22% off, mostly too high, which passes, but is no better than guessing one value for all (rev-vdW-DF2 was 30% off, mostly too low, and misses). Without Au and Ag r²SCAN+rVV10's error is 32%, which would miss. The 31 on bare oxides and graphite were 18% off, which passes (rev-vdW-DF2 was 29% off, and misses). The 20 prefactors of desorption were 1.5 decades off, mostly too high, which only just passes, but is no better than guessing one value for all. The 16 free-energy barriers to a first reaction on metals were 26% off, mostly too low, which misses (rev-vdW-DF2 was 26% off, mostly too low, and misses). The 14 free-energy barriers to a layer's decomposition on metals were 51% off, mostly too high, which misses, and is no better than guessing one value for all (rev-vdW-DF2 was 50% off, and misses). The worst was four times too high, in a perfect layer that left its fragments no free site, and 3 more layers gave no value. The 10 chances that a precursor reacts at a collision were 4.2 decades off, too high in 8, which misses, and is no better than guessing one value for all (rev-vdW-DF2 was 4.0 decades off, too high in 8, and misses). About half of those references are our estimates from the dose that saturates a face, whereas the calculation is for its best site. The 12 chances that H₂ or CH₄ reacts at a collision with a metal were 1.6 decades off, too high in 12, which passes (rev-vdW-DF2 was 1.0 decades off, too high in 10, and passes). The 43 full layers' densities were 27% off, which misses. On metals the outcome was right for 42 of 43 molecules that react on heating, and 18 of 27 that leave whole, which misses. Another 5 of its slowest cases hadn't ended. No rate was checked for a precursor of Mo, Ru or Hf, on a native oxide, or for any precursor on a layer.", "In r²SCAN+rVV10, 39 bound states moved by 0.02 eV on average (1% of the binding), and by 0.2 eV at most. The tops of 34 fastest reactions moved by 0.11 eV (11% of the barrier): four were lower by 0.1 to 0.5 eV, and three were higher, the worst by 0.8 and 1.2 eV. Once a slower reaction's top fell by 0.5 eV, which made it the fastest. Both searches share their potentials and their rules for sites, so they can miss the same path.", "Outside the rates, energies are electronic ones, extrapolated to no smearing, with no zero-point, thermal or entropy terms and no spin–orbit coupling. They hold for this slab and coverage, and the slab's size wasn't varied for this case.", "The face is one ideal slab, without steps, defects or impurities other than any that its description names, and it carries one such molecule in each cell.", "These are calculated steps on ideal slabs, and no forecast of whether or where a film grows, even where the methods agree. A rule that we built on such steps called 22 of 50 published cases of selective deposition rightly (44%), where always saying “no selectivity” gets 25."], "doubts": ["Some of these results are doubtful; see the notes after them."], "binding": {"value": {"quantity": "adsorption energy, which is negative where it binds. With its sign turned it's the barrier to desorption, if none lies in the way of adsorption", "eV": {"r²SCAN+rVV10": -0.82, "HSE06-D3(BJ)": -0.91, "optB88-vdW": -1.04, "rev-vdW-DF2": -0.72, "ωB97M-V": -0.94}, "agreement": "The slab's 5 methods with dispersion agree on the sign, and span 0.32 eV, or 39% of r²SCAN+rVV10's value."}, "relaxed_poses_above_the_lowest_in_r²SCAN+rVV10_eV": "0.00, 0.02, 0.03, 0.03, 0.06, 0.10, 0.12. These are the relaxations' own energies, before any search for a lower magnetic state.", "held_by": "no bond or hydrogen bond, going by distances", "shortest_distances_Å": {"its H to the face's N": 2.5}, "states": {"the surface alone": {"bonded_neighbours_Å": {"N110": "H112 1.01, H111 1.02, Al86 1.86", "N139": "H141 1.01, H140 1.02, Al95 1.87"}, "bader_charges_e": {"N110": -1.53, "N139": -1.53}, "gap_eV": {"r²SCAN+rVV10": 2.89, "HSE06-D3(BJ)": 3.47}, "band_edges_from_the_vacuum_eV": {"r²SCAN+rVV10": {"highest_filled": -5.23, "lowest_empty": -2.34}, "HSE06-D3(BJ)": {"highest_filled": -5.87, "lowest_empty": -2.4}}, "dipole_e_Å": -0.85}, "the free molecule": {"bonded_neighbours_Å": {"Hf145": "O177 1.93, 11 C at 2.26 to 2.56", "H152": "C146 1.08", "H165": "C159 1.08"}, "bader_charges_e": {"Hf145": 2.27, "H152": 0.03, "H165": 0.03}, "homo_lumo_gap_eV": {"r²SCAN+rVV10": 4.4, "HSE06-D3(BJ)": 5.19}}, "the bound molecule": {"bonded_neighbours_Å": {"N110": "H112 1.01, H111 1.02, Al86 1.87", "N139": "H141 1.01, H140 1.02, Al95 1.87", "Hf145": "O177 1.93, 11 C at 2.25 to 2.56", "H152": "C146 1.08", "H165": "C159 1.08"}, "bader_charges_e": {"N110": -1.53, "N139": -1.53, "Hf145": 2.27, "H152": 0.05, "H165": 0.05, "sum over the atoms from the gas": -0.03}, "gap_eV": {"r²SCAN+rVV10": 2.68, "HSE06-D3(BJ)": 3.05}, "dipole_e_Å": -1.15}}, "vibrations": {"method": "r²SCAN+rVV10, harmonic, with imaginary wavenumbers written as negative", "moving_atoms": "C14H20HfO", "zero_point_energy_less_the_reactants_eV": 0.01, "wavenumbers_per_cm": [3230, 3230, 3218, 3213, 3208, 3195, 3187, 3170, 3110, 3099, 3076, 3070, 3069, 3066, 3015, 3012, 3005, 2998, 2989, 2940, 1527, 1525, 1496, 1488, 1484, 1478, 1475, 1470, 1467, 1445, 1440, 1438, 1429, 1425, 1411, 1399, 1393, 1381, 1378, 1270, 1266, 1261, 1257, 1188, 1175, 1173, 1168, 1095, 1092, 1077, 1073, 1060, 1050, 1048, 1043, 990, 988, 953, 952, 915, 905, 890, 872, 871, 861, 828, 815, 807, 797, 650, 643, 641, 638, 630, 628, 623, 573, 473, 459, 348, 341, 340, 333, 291, 289, 277, 253, 233, 224, 204, 190, 178, 168, 145, 142, 136, 111, 104, 88, 72, 56, 50, 43, 37, 28, 22, 12, 11]}, "positions_Å": "Al86 4.48 17.06 15.06; Al95 1.79 15.53 15.06; N110 4.52 16.96 16.92; H111 5.34 17.47 17.23; H112 3.75 17.44 17.38; N139 1.67 15.54 16.92; H140 1.70 14.56 17.22; H141 2.45 15.97 17.40; Hf145 2.37 16.10 21.55; C146 0.32 15.74 20.19; C147 0.06 16.95 20.88; C148 -0.09 18.31 20.27; C149 -0.03 16.63 22.25; C150 0.13 15.23 22.41; C151 0.32 14.68 21.13; H152 0.50 15.65 19.12; H153 0.15 19.09 21.00; H154 -1.11 18.47 19.92; H155 0.58 18.43 19.42; H156 -0.19 17.34 23.05; H157 0.11 14.69 23.34; H158 0.48 13.63 20.90; C159 4.27 15.31 20.08; C160 4.86 15.53 21.34; C161 5.91 16.55 21.66; C162 4.29 14.60 22.25; C163 3.36 13.80 21.54; C164 3.34 14.24 20.20; H165 4.46 15.89 19.19; H166 6.84 16.07 21.98; H167 5.60 17.22 22.46; H168 6.13 17.16 20.78; H169 4.53 14.51 23.30; H170 2.77 13.00 21.96; H171 2.72 13.85 19.41; C172 2.69 16.60 23.72; H173 3.74 16.86 23.93; H174 2.08 17.46 24.00; H175 2.43 15.79 24.41; C176 3.62 18.80 20.22; O177 2.84 17.84 20.85; H178 4.14 19.42 20.96; H179 2.99 19.45 19.60; H180 4.38 18.34 19.57"}, "reactions": [{"sort": "exchange of its Me with the face's N–H", "equation": "N–H* + Hf(MeCp)₂Me(OMe) → N–Hf(MeCp)₂(OMe)* + CH₄", "outcome": "All the structures that it had calculated, on any proposed path, were then linked to their near neighbours. The top that is given is the highest structure on the lowest such chain from the whole molecule to a product of this sort, perhaps at another site. That product lies at about -0.1 eV in r²SCAN+rVV10, but the products that are given are the first search's. Any doubts or notes on a saddle or a path are the first search's. The product has a lower form, which a learned potential found and DFT relaxed, and the way to it wasn't calculated.", "doubts": ["Its top is the highest structure on the lowest way through all that DFT's search calculated, and may be no true saddle.", "Some of these results are doubtful; see the notes after them."], "values": [{"quantity": "barrier, from the bound molecule to the approximate top", "eV": {"r²SCAN+rVV10": 2.15, "HSE06-D3(BJ)": 2.29, "optB88-vdW": 2.15, "rev-vdW-DF2": 2.11}, "agreement": "The slab's 4 methods with dispersion span 0.18 eV, or 8% of r²SCAN+rVV10's value."}, {"quantity": "energy of the approximate top, from the reactants apart", "eV": {"r²SCAN+rVV10": 1.33, "HSE06-D3(BJ)": 1.38, "optB88-vdW": 1.11, "rev-vdW-DF2": 1.39}, "agreement": "The slab's 4 methods with dispersion agree on the sign, and span 0.28 eV, or 21% of r²SCAN+rVV10's value."}, {"quantity": "reaction energy with all the products on the surface, from the reactants apart", "eV": {"r²SCAN+rVV10": -0.12, "HSE06-D3(BJ)": -0.19, "optB88-vdW": -0.39, "rev-vdW-DF2": 0.0}, "agreement": "The slab's 4 methods with dispersion span 0.39 eV, or 325% of r²SCAN+rVV10's value."}, {"quantity": "reaction energy with the by-product in the gas, from the reactants apart", "eV": {"r²SCAN+rVV10": 0.13, "HSE06-D3(BJ)": 0.07, "optB88-vdW": -0.06, "rev-vdW-DF2": 0.24}, "agreement": "The slab's 4 methods with dispersion disagree on the sign, and span 0.30 eV, or 231% of r²SCAN+rVV10's value."}, {"quantity": "the same, with the product in its settled form", "eV": {"r²SCAN+rVV10": 0.0, "HSE06-D3(BJ)": -0.05, "optB88-vdW": -0.18, "rev-vdW-DF2": 0.12}, "agreement": "The slab's 4 methods with dispersion disagree on the sign, and span 0.30 eV."}, {"quantity": "desorption energy of the by-product, which includes the surface's relaxation afterwards, with no barrier searched for", "eV": {"r²SCAN+rVV10": 0.25, "HSE06-D3(BJ)": 0.26, "optB88-vdW": 0.33, "rev-vdW-DF2": 0.24}, "agreement": "The slab's 4 methods with dispersion agree on the sign, and span 0.09 eV, or 36% of r²SCAN+rVV10's value."}], "notes": ["Where two minima follow each other on the path, the saddle between them wasn't located. They can differ in conformation or in bonding."], "states": [{"state": "the approximate top", "lengths_Å": {"H130–C172": 1.25, "Hf145–N129": 3.91, "N129–H130": 1.64, "Hf145–C172": 2.44}, "bonded_neighbours_Å": {"N129": "H132 1.02, H131 1.03, Al92 1.94", "H130": "C172 1.25", "Hf145": "O177 1.91, H175 2.16, 11 C at 2.44 to 2.57", "C172": "H173 1.09, H174 1.09, H175 1.11, H130 1.25, Hf145 2.44"}, "bader_charges_e": {"N129": -1.5, "H130": 0.31, "Hf145": 2.29, "C172": -0.42}, "gap_eV": {"r²SCAN+rVV10": 2.33, "HSE06-D3(BJ)": 3.25}, "dipole_e_Å": 0.13}, {"state": "the path's end", "is": "a minimum", "energy_eV": -0.12, "lengths_Å": {"H130–C172": 1.09, "Hf145–N129": 2.4, "N129–H130": 6.59, "Hf145–C172": 5.23}, "bonded_neighbours_Å": {"N129": "H132 1.04, H131 1.04, Al92 2.14, Hf145 2.40", "H130": "C172 1.09", "Hf145": "O177 1.91, N129 2.40, 10 C at 2.52 to 2.60", "C172": "H130 1.09, H175 1.09, H174 1.09, H173 1.09"}, "bader_charges_e": {"N129": -1.56, "H130": 0.01, "Hf145": 2.34, "C172": 0.0}, "gap_eV": {"r²SCAN+rVV10": 2.73, "HSE06-D3(BJ)": 3.3}, "dipole_e_Å": -0.37}, {"state": "the surface after the step", "is": "a minimum", "lengths_Å": {"Hf145–N129": 2.4}, "bonded_neighbours_Å": {"N129": "H132 1.04, H131 1.04, Al92 2.14, Hf145 2.40", "Hf145": "O177 1.91, N129 2.40, 10 C at 2.52 to 2.60"}, "bader_charges_e": {"N129": -1.56, "Hf145": 2.34}, "gap_eV": {"r²SCAN+rVV10": 2.73, "HSE06-D3(BJ)": 3.3}, "band_edges_from_the_vacuum_eV": {"r²SCAN+rVV10": {"highest_filled": -4.17, "lowest_empty": -1.44}, "HSE06-D3(BJ)": {"highest_filled": -4.79, "lowest_empty": -1.49}}, "dipole_e_Å": -0.36}, {"state": "the settled product", "bonded_neighbours_Å": {"N129": "H132 1.03, H131 1.04, Al92 2.15, Hf145 2.40", "Hf145": "O177 1.92, N129 2.40, 10 C at 2.48 to 2.60"}, "bader_charges_e": {"N129": -1.55, "Hf145": 2.34}, "gap_eV": {"r²SCAN+rVV10": 2.64, "HSE06-D3(BJ)": 3.21}, "dipole_e_Å": -0.48}], "vibrations_at_its_top": {"method": "r²SCAN+rVV10, harmonic, with imaginary wavenumbers written as negative", "moving_atoms": "C14H23HfNO", "zero_point_energy_less_the_reactants_eV": -0.08, "wavenumbers_per_cm": [3376, 3234, 3228, 3222, 3212, 3211, 3208, 3206, 3197, 3125, 3121, 3106, 3103, 3084, 3079, 3073, 3043, 3040, 3016, 3010, 2968, 2859, 1771, 1581, 1525, 1524, 1521, 1503, 1492, 1489, 1488, 1478, 1474, 1468, 1463, 1436, 1430, 1423, 1412, 1400, 1399, 1374, 1369, 1339, 1269, 1267, 1259, 1245, 1214, 1177, 1168, 1128, 1095, 1085, 1072, 1069, 1054, 1043, 1041, 1041, 1034, 995, 994, 955, 953, 950, 944, 918, 897, 891, 872, 868, 835, 827, 816, 797, 760, 643, 642, 639, 637, 633, 627, 619, 580, 513, 511, 426, 369, 368, 347, 343, 341, 335, 301, 290, 282, 273, 256, 250, 247, 232, 228, 183, 174, 165, 160, 141, 133, 130, 119, 95, 63, 49, 44, 38, 28, 18, 18, -658]}, "positions_Å": {"the approximate top": "Al92 4.48 7.75 15.11; N129 4.56 7.78 17.05; H130 3.97 7.53 18.56; H131 5.42 7.24 17.22; H132 4.83 8.75 17.22; Hf145 4.73 8.23 20.93; C146 6.66 7.37 22.20; C147 7.09 7.31 20.85; C148 8.22 8.07 20.24; C149 6.26 6.38 20.18; C150 5.38 5.80 21.14; C151 5.63 6.40 22.39; H152 7.10 7.99 22.97; H153 7.93 8.53 19.29; H154 9.06 7.41 20.02; H155 8.57 8.86 20.91; H156 6.32 6.16 19.12; H157 4.65 5.04 20.93; H158 5.12 6.19 23.32; C159 4.14 10.28 22.26; C160 3.04 10.10 21.39; C161 2.60 11.02 20.30; C162 2.40 8.90 21.77; C163 3.11 8.32 22.85; C164 4.20 9.18 23.16; H165 4.85 11.10 22.22; H166 2.02 11.86 20.70; H167 1.97 10.50 19.57; H168 3.45 11.44 19.76; H169 1.53 8.49 21.30; H170 2.86 7.40 23.36; H171 4.92 9.04 23.94; C172 3.16 7.12 19.41; H173 2.24 7.67 19.24; H174 3.05 6.15 18.93; H175 3.15 6.82 20.48; C176 6.34 10.78 19.85; O177 5.62 9.57 19.91; H178 5.70 11.60 19.51; H179 7.17 10.68 19.15; H180 6.74 11.03 20.84", "the surface after the step": "Al92 4.47 7.75 15.19; N129 4.60 7.82 17.33; H131 5.51 7.30 17.32; H132 4.87 8.82 17.31; Hf145 4.30 7.61 19.69; C146 3.15 9.51 21.02; C147 2.84 8.32 21.74; C148 3.13 8.05 23.17; C149 2.04 7.52 20.89; C150 1.85 8.19 19.67; C151 2.54 9.43 19.75; H152 3.72 10.34 21.38; H153 3.15 6.98 23.38; H154 2.34 8.48 23.79; H155 4.07 8.48 23.50; H156 1.65 6.55 21.14; H157 1.24 7.86 18.84; H158 2.54 10.21 19.01; C159 5.84 7.20 21.66; C160 6.45 6.51 20.59; C161 6.64 5.04 20.47; C162 6.83 7.48 19.64; C163 6.50 8.77 20.14; C164 5.92 8.60 21.41; H165 5.44 6.74 22.55; H166 7.65 4.76 20.78; H167 6.51 4.71 19.44; H168 5.93 4.50 21.09; H169 7.27 7.24 18.69; H170 6.70 9.71 19.63; H171 5.59 9.38 22.07; C176 3.14 4.61 19.90; O177 3.90 5.75 19.61; H178 3.61 3.74 19.44; H179 2.13 4.71 19.50; H180 3.09 4.45 20.98"}, "notes_on_the_results": {"doubts": ["At saddle 2 none of the step's own bonds is clearly forming or breaking: each is either well beyond a bond's length or little changed by the unstable mode, in which H174 moves most. So it's either a very loose saddle or that of another motion on the way, such as a group's turning. Values that rest on it are this path's, and a better path may lie lower."]}}, {"sort": "exchange of its OMe with the face's N–H", "equation": "N–H* + Hf(MeCp)₂Me(OMe) → N–Hf(MeCp)₂Me* + MeOH, with that N pulled off the face, so that the unit has no bond to the face", "reacting_bonds": {"where_the_path's_search_began": "at an NH₃ bonded to one Al, with that group's own hydrogen", "bonds_to_form": ["H130–O177", "Hf145–N129"], "bonds_to_break": ["N129–H130"], "bonds_free_to_break_or_stay": ["Hf145–O177"]}, "outcome": "One saddle was found on the path.", "doubts": ["Some of these results are doubtful; see the notes after them."], "values": [{"quantity": "barrier, from the bound molecule to the highest saddle", "eV": {"r²SCAN+rVV10": 2.49, "HSE06-D3(BJ)": 2.57, "optB88-vdW": 2.33, "rev-vdW-DF2": 2.34, "ωB97M-V": 2.48}, "agreement": "The slab's 5 methods with dispersion span 0.24 eV, or 10% of r²SCAN+rVV10's value."}, {"quantity": "energy of the highest saddle, from the reactants apart", "eV": {"r²SCAN+rVV10": 1.67, "HSE06-D3(BJ)": 1.66, "optB88-vdW": 1.28, "rev-vdW-DF2": 1.61, "ωB97M-V": 1.55}, "agreement": "The slab's 5 methods with dispersion agree on the sign, and span 0.39 eV, or 23% of r²SCAN+rVV10's value."}, {"quantity": "reaction energy with all the products on the surface, from the reactants apart", "eV": {"r²SCAN+rVV10": 1.23, "HSE06-D3(BJ)": 1.17, "optB88-vdW": 0.82, "rev-vdW-DF2": 1.16, "ωB97M-V": 1.04}, "agreement": "The slab's 5 methods with dispersion agree on the sign, and span 0.41 eV, or 33% of r²SCAN+rVV10's value."}, {"quantity": "reaction energy with the by-product in the gas, from the reactants apart", "eV": {"r²SCAN+rVV10": 1.76, "HSE06-D3(BJ)": 1.64, "optB88-vdW": 1.4, "rev-vdW-DF2": 1.64, "ωB97M-V": 1.56}, "agreement": "The slab's 5 methods with dispersion agree on the sign, and span 0.36 eV, or 20% of r²SCAN+rVV10's value."}, {"quantity": "desorption energy of the by-product, which includes the surface's relaxation afterwards, with no barrier searched for", "eV": {"r²SCAN+rVV10": 0.53, "HSE06-D3(BJ)": 0.47, "optB88-vdW": 0.58, "rev-vdW-DF2": 0.48, "ωB97M-V": 0.53}, "agreement": "The slab's 5 methods with dispersion agree on the sign, and span 0.11 eV, or 21% of r²SCAN+rVV10's value."}], "states": [{"state": "the saddle", "is": "a saddle", "energy_eV": 1.67, "lengths_Å": {"H130–O177": 1.07, "Hf145–N129": 2.22, "N129–H130": 1.46, "Hf145–O177": 2.44}, "angles_deg": {"N129–H130–O177": 138, "Hf145–O177–H130": 78, "H130–N129–Hf145": 81, "O177–Hf145–N129": 61}, "imaginary_wavenumber_per_cm": 169, "bonded_neighbours_Å": {"N129": "H131 1.02, H132 1.02, Hf145 2.22", "H130": "O177 1.07", "Hf145": "N129 2.22, 11 C at 2.31 to 2.61, O177 2.44", "O177": "H130 1.07, C176 1.41, Hf145 2.44"}, "bader_charges_e": {"N129": -1.32, "H130": 0.6, "Hf145": 2.26, "O177": -1.24}, "gap_eV": {"r²SCAN+rVV10": 2.41, "HSE06-D3(BJ)": 2.97}, "dipole_e_Å": -1.01, "other_bonds_since_the_reactants": "Al92–N129 parted"}, {"state": "the path's end", "is": "a minimum", "energy_eV": 1.23, "lengths_Å": {"H130–O177": 0.98, "Hf145–N129": 2.06, "N129–H130": 2.05, "Hf145–O177": 3.72}, "bonded_neighbours_Å": {"N129": "H131 1.01, H132 1.02, Hf145 2.06", "H130": "O177 0.98", "Hf145": "N129 2.06, 11 C at 2.27 to 2.59", "O177": "H130 0.98, C176 1.41"}, "bader_charges_e": {"N129": -1.32, "H130": 0.58, "Hf145": 2.22, "O177": -1.17}, "gap_eV": {"r²SCAN+rVV10": 2.5, "HSE06-D3(BJ)": 3.05}, "dipole_e_Å": -1.08, "other_bonds_since_the_reactants": "Al92–N129 parted"}, {"state": "the surface after the step", "is": "a minimum", "lengths_Å": {"Hf145–N129": 2.04}, "bonded_neighbours_Å": {"N129": "H131 1.01, H132 1.02, Hf145 2.04", "Hf145": "N129 2.04, 11 C at 2.27 to 2.57"}, "bader_charges_e": {"N129": -1.31, "Hf145": 2.22}, "gap_eV": {"r²SCAN+rVV10": 2.36, "HSE06-D3(BJ)": 2.91}, "band_edges_from_the_vacuum_eV": {"r²SCAN+rVV10": {"highest_filled": -4.84, "lowest_empty": -2.48}, "HSE06-D3(BJ)": {"highest_filled": -5.46, "lowest_empty": -2.54}}, "dipole_e_Å": -0.93, "other_bonds_since_the_reactants": "Al92–N129 parted"}], "notes_on_the_results": {"doubts": ["Its product is a neutral HfC₁₃H₁₉N with no bond to the face, which could desorb. That wasn't calculated, so its rate isn't that of anything's staying, and leaves out any escape before that product falls back.", "The path's start lies 0.92 eV above the reactants apart. No path up to it was converged, so a higher saddle may lie there."]}}], "rates": {"about": "Rates are by transition-state theory, from each named method's energies on r²SCAN+rVV10's structures, with a value for each temperature. The spread is the range of the methods' logarithms. rev-vdW-DF2 and optB88-vdW are close kin, so their agreement shows little. Gases are ideal, with their translation, rigid rotation, symmetry number and spin. Calculated vibrations are r²SCAN+rVV10's harmonic ones, of the whole molecule and of the surface's light atoms that it engages. A small imaginary one counts as real, and any under 50 cm⁻¹ is raised to that. Estimated vibrations come from a rule of ours, which turns a gas's rigid motions into soft vibrations and is fitted to calculated ones, so their prefactors are only typical ones. On 919 calculated states, most of them outside that fit, it misses the free energy's thermal part by 12% on average (about 13-fold in a rate at 280 °C), and by far more with bulky ligands, so it's shifted to match a like calculated state where there is one. Every site is taken to cover 0.2 nm², to match the calculated one, to ignore its neighbours and to trap each molecule that strikes it while it's empty. Desorption follows from that by detailed balance. “At once” marks a constant over kT/h, about 10¹³ s⁻¹, where this theory fails and no spread is given. A reaction's rate is how fast an unreacted site is converted for good, if that were its only reaction. A product can fall back until its by-product leaves, or until a further step uses it up, which is assumed to take a second. Only the time that a site spends unreacted is counted, so a rate can exceed that step's. The rate includes the wait for a molecule, so it can't exceed the collisions, and methods that all reach that limit may still differ on the barrier. Tunnelling, other conformers and a weakly bound molecule's free gliding are left out, so the spread isn't the whole error. These are single steps on an ideal face, and not rates of growth.", "celsius": [150, 250, 350, 450], "gas_pressure_Pa": 10, "log10_collisions_with_a_site_per_second": [4.1, 4.1, 4.0, 4.0], "the_whole_molecule": {"vibrations": "calculated", "entropy_of_adsorption_J_per_mol_K_at_250_C_and_1_bar": -196, "desorption": {"log10_prefactor_per_second_at_250_C": 18.1, "arrhenius_activation_energy_eV_at_250_C": {"r²SCAN+rVV10": 0.72, "rev-vdW-DF2": 0.62, "optB88-vdW": 0.94, "HSE06-D3(BJ)": 0.8, "ωB97M-V": 0.83}, "log10_rate_constant_per_second": {"r²SCAN+rVV10": [9.5, 11.2, 12.3, 13.0], "rev-vdW-DF2": [10.7, 12.1, 13.1, "at once"], "optB88-vdW": [6.9, 9.1, 10.5, 11.5], "HSE06-D3(BJ)": [8.5, 10.4, 11.6, 12.5], "ωB97M-V": [8.2, 10.1, 11.4, 12.3], "spread": [3.8, 3.0, 2.6, null]}}, "log10_share_of_sites_taken_if_it_did_not_react": {"r²SCAN+rVV10": [-5.4, -7.1, -8.2, -9.0], "rev-vdW-DF2": [-6.6, -8.0, -9.0, -9.7], "optB88-vdW": [-2.8, -5.0, -6.5, -7.5], "HSE06-D3(BJ)": [-4.4, -6.3, -7.6, -8.4], "ωB97M-V": [-4.1, -6.0, -7.3, -8.2], "spread": [3.8, 3.0, 2.5, 2.2]}}, "reactions": [{"equation": "N–H* + Hf(MeCp)₂Me(OMe) → N–Hf(MeCp)₂(OMe)* + CH₄", "note": "An approximate top stands in for its transition state, so its rate is rough.", "vibrations": "calculated", "over_its_transition_state_from_the_bound_molecule": {"log10_prefactor_per_second_at_250_C": 11.4, "arrhenius_activation_energy_eV_at_250_C": {"r²SCAN+rVV10": 2.06, "rev-vdW-DF2": 2.02, "optB88-vdW": 2.06, "HSE06-D3(BJ)": 2.2}, "log10_rate_constant_per_second": {"r²SCAN+rVV10": [-13.2, -8.5, -5.3, -3.0], "rev-vdW-DF2": [-12.7, -8.1, -5.0, -2.7], "optB88-vdW": [-13.2, -8.5, -5.3, -3.0], "HSE06-D3(BJ)": [-14.8, -9.8, -6.4, -3.9], "spread": [2.1, 1.7, 1.4, 1.2]}}, "log10_reverse_rate_constant_per_second": {"r²SCAN+rVV10": [-5.3, -2.3, -0.2, 1.3], "rev-vdW-DF2": [-4.6, -1.7, 0.3, 1.7], "optB88-vdW": [-5.9, -2.8, -0.6, 0.9], "HSE06-D3(BJ)": [-6.7, -3.4, -1.2, 0.5], "spread": [2.1, 1.7, 1.5, 1.2]}, "desorption_of_its_by_product": {"log10_prefactor_per_second_at_250_C": 13.3, "arrhenius_activation_energy_eV_at_250_C": {"r²SCAN+rVV10": 0.14, "rev-vdW-DF2": 0.13, "optB88-vdW": 0.22, "HSE06-D3(BJ)": 0.15}, "log10_rate_constant_per_second": {"r²SCAN+rVV10": [11.6, 12.0, 12.2, 12.3], "rev-vdW-DF2": [11.8, 12.1, 12.3, 12.4], "optB88-vdW": [10.6, 11.2, 11.5, 11.7], "HSE06-D3(BJ)": [11.6, 11.9, 12.1, 12.3], "spread": [1.2, 0.9, 0.8, 0.7]}}, "log10_chance_that_a_colliding_molecule_reacts_before_it_leaves": {"r²SCAN+rVV10": [-22.7, -19.7, -17.6, -16.0], "rev-vdW-DF2": [-23.4, -20.2, -18.0, -16.4], "optB88-vdW": [-20.1, -17.5, -15.8, -14.5], "HSE06-D3(BJ)": [-23.3, -20.2, -18.0, -16.4], "spread": [3.3, 2.7, 2.2, 1.9]}, "log10_rate_per_site_per_second_if_it_were_the_only_reaction": {"r²SCAN+rVV10": [-18.6, -15.6, -13.5, -12.0], "rev-vdW-DF2": [-19.3, -16.1, -14.0, -12.4], "optB88-vdW": [-15.9, -13.5, -11.7, -10.5], "HSE06-D3(BJ)": [-19.2, -16.1, -13.9, -12.4], "spread": [3.4, 2.6, 2.3, 1.9]}}, {"equation": "N–H* + Hf(MeCp)₂Me(OMe) → N–Hf(MeCp)₂Me* + MeOH, with that N pulled off the face, so that the unit has no bond to the face", "vibrations": "calculated and estimated", "over_its_transition_state_from_the_bound_molecule": {"log10_prefactor_per_second_at_250_C": 12.5, "log10_rate_constant_per_second": {"r²SCAN+rVV10": [-16.2, -10.7, -7.0, -4.3], "rev-vdW-DF2": [-14.4, -9.2, -5.8, -3.2], "optB88-vdW": [-14.2, -9.2, -5.7, -3.2], "HSE06-D3(BJ)": [-17.1, -11.5, -7.6, -4.8], "ωB97M-V": [-16.1, -10.6, -6.9, -4.2], "spread": [2.9, 2.3, 1.9, 1.6]}}, "log10_rate_per_site_per_second_if_it_were_the_only_reaction": {"r²SCAN+rVV10": [-21.7, -17.9, -15.3, -13.4], "rev-vdW-DF2": [-21.0, -17.3, -14.8, -13.0], "optB88-vdW": [-17.3, -14.3, -12.3, -10.8], "HSE06-D3(BJ)": [-21.5, -17.8, -15.2, -13.3], "ωB97M-V": [-20.2, -16.7, -14.3, -12.5], "spread": [4.4, 3.6, 3.0, 2.6]}}]}, "notes_on_the_results": {"doubts": ["The slab is undoped, so the field of the crystal's spontaneous polarisation isn't screened by carriers. Its lowest empty level lies at its back, which narrows its gap and can take an adsorbate's electron."]}, "run_times": ["placing of the adsorbate's starts, by geometry alone: 9 s on 4 vCPUs (Intel Xeon).", "relaxations with a learned potential, and not DFT, 2 runs (180 atoms): 2 to 66 s each on one shared H100.", "anneals by molecular dynamics, and relaxations with a learned potential, and not DFT, 3 runs (174 to 180 atoms): 24 to 62 s each on one shared H100.", "search for poses with the learned potential PET-MAD-S 1.6.0 and D3 (180 atoms): 2,185 s on 16 vCPUs (AMD EPYC).", "r²SCAN+rVV10 relaxation, with the learned potential PET-MAD choosing the steps, 15 runs (144 to 180 atoms): 31 to 280 s each on 16 vCPUs (AMD EPYC, Intel Xeon).", "r²SCAN+rVV10 single point, with a search for lower electronic states, 18 runs (144 to 180 atoms): 42 to 374 s each on 16 vCPUs (AMD EPYC, Intel Xeon).", "r²SCAN+rVV10 relaxation of a molecule in the DFT code, with the learned potential PET-MAD choosing the steps (36 atoms): 74 s on 16 vCPUs (AMD EPYC).", "r²SCAN+rVV10 single point of a molecule in the DFT code, with a search for lower electronic states (36 atoms): 57 s on 16 vCPUs (AMD EPYC).", "search for the step's paths with the learned potential PET-MAD and D3(BJ), 2 runs (180 atoms): 5,686 to 6,137 s each on 32 vCPUs (AMD EPYC, Intel Xeon).", "first guesses at the step's saddles with the learned potential PET-MAD and D3(BJ), 2 runs (180 atoms): 661 to 686 s each on 16 vCPUs (AMD EPYC, Intel Xeon).", "searches for saddles and their ends with a learned potential, and not DFT, 6 runs (180 atoms): 53 to 430 s each on one shared H100.", "turning groups about their bonds, with no energies, 2 runs: 3 to 4 s each on 4 vCPUs (AMD EPYC).", "checks of the proposed structures with the learned potential PET-MAD and D3(BJ), 2 runs (180 atoms): 469 to 1,054 s each on 8 vCPUs (AMD EPYC).", "r²SCAN+rVV10 search for saddles and their ends in the DFT code, with the learned potential PET-MAD choosing the steps, 2 runs (180 atoms): 1,254 to 5,401 s each on 32 vCPUs (AMD EPYC, Intel Xeon).", "r²SCAN+rVV10 relaxation of a molecule in the DFT code, with the learned potential PET-MAD choosing the steps, 2 runs (5 to 6 atoms): 14 to 28 s each on 8 vCPUs (AMD EPYC, Intel Xeon).", "r²SCAN+rVV10 single point of a molecule in the DFT code, with a search for lower electronic states, 2 runs (5 to 6 atoms): 30 to 31 s each on 8 vCPUs (AMD EPYC, Intel Xeon).", "rev-vdW-DF2 single point, with a search for lower electronic states, 3 runs (144 to 180 atoms): 40 to 49 s each on 16 vCPUs (AMD EPYC).", "optB88-vdW single point, with a search for lower electronic states, 3 runs (144 to 180 atoms): 51 to 179 s each on 16 vCPUs (Intel Xeon).", "HSE06-D3(BJ) single point, with a search for lower electronic states, 2 runs (175 to 180 atoms): 258 to 362 s each on 16 vCPUs (Intel Xeon).", "ωB97M-V single point, with a search for lower electronic states, 2 runs (175 to 180 atoms): 825 to 1,749 s each on 16 vCPUs (AMD EPYC, Intel Xeon).", "rev-vdW-DF2 single point of a molecule in the DFT code, with a search for lower electronic states (36 atoms): 27 s on 16 vCPUs (AMD EPYC).", "optB88-vdW single point of a molecule in the DFT code, with a search for lower electronic states (36 atoms): 40 s on 16 vCPUs (Intel Xeon).", "HSE06-D3(BJ) single point of a molecule in the DFT code, with a search for lower electronic states (36 atoms): 16 s on one H200.", "rev-vdW-DF2 single point of a molecule in the DFT code, with a search for lower electronic states, 2 runs (5 to 6 atoms): 10 to 65 s each on 8 vCPUs (AMD EPYC, Intel Xeon).", "optB88-vdW single point of a molecule in the DFT code, with a search for lower electronic states, 2 runs (5 to 6 atoms): 32 to 64 s each on 8 vCPUs (Intel Xeon).", "HSE06-D3(BJ) single point of a molecule in the DFT code, with a search for lower electronic states, 2 runs (5 to 6 atoms): 11 to 71 s each on 8 vCPUs (AMD EPYC, Intel Xeon).", "HSE06-D3(BJ) single point, with a search for lower electronic states (144 atoms): 11 s on one H200.", "rev-vdW-DF2 single points on 5 structures in the DFT code, with a search for lower electronic states (180 atoms): 229 s on 16 vCPUs (AMD EPYC).", "optB88-vdW single points on 5 structures in the DFT code, with a search for lower electronic states (180 atoms): 313 s on 16 vCPUs (AMD EPYC).", "HSE06-D3(BJ) single points on 5 structures in the DFT code, with a search for lower electronic states (180 atoms): 2,408 s on 16 vCPUs (Intel Xeon).", "ωB97M-V single point of a molecule in the DFT code, with a search for lower electronic states (36 atoms): 22 s on one H200.", "ωB97M-V single point of a molecule in the DFT code, with a search for lower electronic states (6 atoms): 143 s on 8 vCPUs (Intel Xeon).", "ωB97M-V single point, with a search for lower electronic states (144 atoms): 26 s on one H200.", "rev-vdW-DF2 single points on 4 structures in the DFT code, with a search for lower electronic states (180 atoms): 623 s on 16 vCPUs (Intel Xeon).", "optB88-vdW single points on 4 structures in the DFT code, with a search for lower electronic states (180 atoms): 293 s on 16 vCPUs (Intel Xeon).", "HSE06-D3(BJ) single points on 4 structures in the DFT code, with a search for lower electronic states (180 atoms): 1,972 s on 16 vCPUs (Intel Xeon).", "ωB97M-V single points on 4 structures in the DFT code, with a search for lower electronic states (180 atoms): 4,399 s on 16 vCPUs (Intel Xeon).", "r²SCAN+rVV10 force constants by finite differences in the DFT code, 30 runs (36 to 180 atoms): 221 to 1,591 s each on 16 vCPUs (AMD EPYC, Intel Xeon).", "r²SCAN+rVV10 force constants by finite differences in the DFT code (5 atoms): 70 s on 8 vCPUs (AMD EPYC).", "r²SCAN+rVV10 single point, with a search for lower electronic states, 2 runs (144 to 180 atoms): 54 to 145 s each on 32 vCPUs (Intel Xeon).", "r²SCAN+rVV10 relaxation, with the learned potential PET-MAD choosing the steps (144 atoms): 117 s on 32 vCPUs (Intel Xeon).", "r²SCAN+rVV10 force constants by finite differences in the DFT code, 5 runs (180 atoms): 249 to 765 s each on 32 vCPUs (AMD EPYC, Intel Xeon).", "rev-vdW-DF2 single point, with a search for lower electronic states (180 atoms): 26 s on 32 vCPUs (AMD EPYC).", "optB88-vdW single point, with a search for lower electronic states (180 atoms): 51 s on 32 vCPUs (Intel Xeon).", "HSE06-D3(BJ) single point, with a search for lower electronic states (180 atoms): 452 s on 32 vCPUs (Intel Xeon).", "ωB97M-V single point, with a search for lower electronic states (180 atoms): 243 s on 32 vCPUs (AMD EPYC)."]}